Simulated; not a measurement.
{"title": "the dangling bond of (*Si)₂(*SiF)Si• taking Cl from CH₃Cl, on Si(100)-(2×1), with one F on each dimer atom", "sort": "a dangling bond's halogenation", "process": "chemical etching, by neutral molecules or atoms in a vacuum, with no ions, light or solvent", "equation": "(*Si)₂(*SiF)Si• + CH₃Cl(g) → (*Si)₂(*SiF)SiCl + CH₃(g)", "notation": "A star marks an atom that is bound to the rest of the solid, a dot a dangling bond, and (g) one molecule or atom in the gas.", "surface": "Si(100)-(2×1), with one F on each dimer atom. On the reacting Si atom, F was taken off, which leaves a dangling bond.", "molecules": ["CH₃Cl, chloromethane"], "series": [{"series": "A dangling bond takes a halogen from a molecule (the surface: Si(100)-(2×1), with one F on each dimer atom; the site: 1; the atom's end groups: none; the atom's bonds to the solid: 3)", "what_changes": "the etchant", "here": "CH₃Cl"}, {"series": "A dangling bond takes a halogen from a molecule (the etchant: CH₃Cl; the atom's end groups: none; the atom's bonds to the solid: 3)", "what_changes": "the surface and its site", "here": "Si(100)-(2×1), with one F on each dimer atom; site 1; (*Si)₂(*SiF)Si"}], "method": {"slab": "The slab was cut from the bulk crystal, with 7 atomic layers and an H-capped back. The lowest 2 layers and their H are held. For this record DFT relaxed all but the 32 held atoms of the slab's 79 (Si₅₆H₁₆F₇), in a periodic cell of 10.87 by 10.87 Å at 90° (1.18 nm²) that is 27.5 Å high. The cell's sides and the held atoms' places were set beforehand, with our DFT code, another plane-wave PAW code.", "dft": "Plane-wave PAW DFT in VASP 6.6.1, with a cutoff of 500 eV, a 2×2 mesh of k-points shifted from Γ by 0.5 and 0.5 of a step, Gaussian smearing of 0.01 eV and a dipole correction. Each gas is one molecule in a box, at the same cutoff. The PAW datasets are VASP's C_GW_new, Cl_h, F_GW_new, H_GW and Si, whose projectors are applied in real space on slabs. Structures were converged on r²SCAN+rVV10's own forces, to 0.03 eV/Å unless a doubt says otherwise, by our optimiser, in which a learned potential only chooses the next point. Each energy is then a single point from a fresh start, with its total moment held at a whole number. Where a closed shell on a slab had orbitals that polarise easily, or a narrow gap, a start with opposed moments was tried too, and a triplet if that won, if the gap was narrow or, in r²SCAN+rVV10, if one atom had filled and empty levels close together. A molecule with a small gap was tried at other total moments. Other methods began from r²SCAN+rVV10's moments, and on a slab kept an open shell's total. The lowest state is given, and that search can miss a lower one. The values in HSE06-D3(BJ), rev-vdW-DF2 and RPBE are such single points on r²SCAN+rVV10's structures, and not those methods' own minima or saddles. RPBE has no dispersion term, so can put a state that dispersion binds, as it does a large adsorbed molecule, far too high. Short launches in RPBE start each run, seed its spins, and print the charges of r²SCAN+rVV10's orbitals, which they then hold still. Their energies and forces, of which VASP can warn, aren't used. HSE06's exact exchange is on VASP's coarser grid (PRECFOCK = Fast), which by an estimate puts about 1% of such cases off by 0.02 to 0.05 eV, or over 10% of a small value.", "search": "Paths were searched with the potential PET-MAD (PET-MAD-S 1.6, learned from r²SCAN without spin), with D3(BJ) added. From 1 choice of reacting atoms it relaxed 112 poses with the bonds half made, tried to climb from 16 of them to saddles, and drove the bonds from 10 other starts, and found 13 paths, repeats included. 2 of the lowest paths were then tried in DFT. The record gives one that runs downhill from the gas if there is one, and otherwise the lowest, preferring those without side reactions. Each saddle has a negative curvature in DFT, and was followed down on both sides. A lower path, or another reaction altogether, may exist. Any barrier between the gas and the path's start wasn't searched for in DFT. Beside those counts, a second search from 40 new starts, with another learned potential, offered DFT two further paths. The path that is given came from it. The lowest product was also sought by a second search, from new starts.", "clusters": "A value “on a cluster” is the slab's in HSE06-D3(BJ), plus the named method's less HSE06-D3(BJ)'s on CH12ClSi4, which is cut from each structure around the reacting atoms, with H on its 9 cut bonds. A gas is its own cluster. Those runs are PySCF's, all-electron and scalar-relativistic (X2C), with density fitting and no counterpoise correction. The functionals are in x2c-TZVPPall with added diffuse functions, and the VV10 and rVV10 terms are evaluated on densities that were converged without them. CCSD(T) is on restricted Hartree–Fock orbitals in x2c-TZVPPall, with a frozen core, and without the empty natural orbitals that MP2 and HSE06 hardly fill. MP2 adds those orbitals and the step to x2c-QZVPPall with diffuse functions, without extrapolating. Whatever the cluster leaves out, such as most of a molecule's binding by dispersion, stays the hybrid's. As a test of the cut, the change from r²SCAN+rVV10 to HSE06-D3(BJ) in the barrier differs by 0.01 eV between cluster and slab, or 4% of that value. In six steps of deposition, ωB97M-V's values on a cluster lay a mean 0.07 eV (6%) from its values on the whole slab in our DFT code, mostly binding more, and 0.19 eV (25%) for one adsorption.", "zero_point_terms": "They are harmonic, from the vibrations of 9 atoms at and around the reacting bonds, with all the others held. DFT's are from central differences of 0.03 Å, which soften the turning of an X–H, so that a free H₂'s or HF's reads up to about 200i cm⁻¹. "}, "known_errors": ["For five abstractions of H from silanes and germane by H or Br atoms in the gas, whose measured activation energies are 0.03 to 0.22 eV, r²SCAN+rVV10 and HSE06-D3(BJ) gave no barrier, and CCSD(T) on r²SCAN+rVV10's paths was 67% too low, so all missed our mark. These checks, and any counts of repeated searches, are from calculations in our DFT code, another code. The quickest 26 of 28 steps that were searched afresh in both codes had the same sort of outcome, though in one a search found only a part of the path. Their r²SCAN+rVV10 barriers and other energies differed by a mean 0.018 eV (under 2%), and by at most 0.05 eV but for two reaction energies (0.13 and 0.28 eV), whose searches probably found different products. The other 2 weren't compared.", "In a random 44 steps with a whole barrier, a harder search from another seed moved that by a mean 0.04 eV (3%), and lowered no highest saddle by over 0.05 eV, but in two it found only a barrier 0.3 or 0.5 eV (5 or 48%) higher. Of eight with a partial or stray path, it lowered one by 1.05 eV (75% of those barriers' mean). Of 11 with no barrier, it gave a saddle in one. ", "Energies are electronic ones, extrapolated to no smearing, with no zero-point, thermal or entropy terms and no spin–orbit coupling. They hold for this slab and coverage, and the slab's size wasn't varied for this case."], "doubts": ["Semilocal DFT spreads an unpaired electron too widely, which usually lowers a radical's barriers, and can remove them."], "reacting_bonds": {"mechanism_searched": "The reacting Si atom takes Cl from the molecule, whose rest leaves as a radical. Its taking H instead wasn't searched, and may be easier.", "site_and_mechanism": "directly", "bonds_to_form": ["Si49–Cl84"], "bonds_to_break": ["Cl84–C80"]}, "outcome": "One saddle was found on the path.", "values": [{"quantity": "barrier", "definition": "The energy of the saddle less that of the path's start.", "eV": {"r²SCAN+rVV10": 0.31, "CCSD(T) on a cluster": 0.57, "HSE06-D3(BJ)": 0.45, "rev-vdW-DF2": 0.25, "RPBE": 0.06, "ωB97M-V on a cluster": 0.59}, "agreement": "The slab's 3 methods with dispersion span 0.20 eV, or 65% of r²SCAN+rVV10's value.", "zero_point_term_to_add_eV": {"r²SCAN+rVV10": -0.08}}, {"quantity": "saddle's energy from the gas", "definition": "The energy of the saddle less that of the reactants apart. It's negative where the saddle lies below the gas's level.", "eV": {"r²SCAN+rVV10": -0.08, "CCSD(T) on a cluster": 0.23, "HSE06-D3(BJ)": 0.07, "rev-vdW-DF2": -0.12, "RPBE": 0.29, "ωB97M-V on a cluster": 0.23}, "agreement": "The slab's 3 methods with dispersion disagree on the sign, and span 0.19 eV. RPBE, without dispersion, has the opposite sign to r²SCAN+rVV10. CCSD(T) on a cluster has the opposite sign to r²SCAN+rVV10. ωB97M-V on a cluster has the opposite sign to r²SCAN+rVV10.", "zero_point_term_to_add_eV": {"r²SCAN+rVV10": -0.05}}, {"quantity": "reverse barrier", "definition": "The energy of the saddle less that of the path's end.", "eV": {"r²SCAN+rVV10": 0.55, "CCSD(T) on a cluster": 0.8, "HSE06-D3(BJ)": 0.57, "rev-vdW-DF2": 0.29, "RPBE": 0.43, "ωB97M-V on a cluster": 0.81}, "agreement": "The slab's 3 methods with dispersion span 0.28 eV, or 51% of r²SCAN+rVV10's value.", "zero_point_term_to_add_eV": {"r²SCAN+rVV10": 0.09}}, {"quantity": "largest rise", "definition": "Each method's own largest rise from one state to a later one, between the reactants and the products, among the states that it calculated. In r²SCAN+rVV10 it's from the path's start to the saddle.", "eV": {"r²SCAN+rVV10": 0.31, "CCSD(T) on a cluster": 0.57, "HSE06-D3(BJ)": 0.45, "rev-vdW-DF2": 0.25, "RPBE": 0.29, "ωB97M-V on a cluster": 0.59}, "agreement": "The slab's 3 methods with dispersion span 0.20 eV, or 65% of r²SCAN+rVV10's value.", "zero_point_term_to_add_eV": {"r²SCAN+rVV10": -0.08}}, {"quantity": "adsorption energy", "definition": "The energy of the path's start less that of the reactants apart. It's negative where the gas binds, before it reacts. Only places near the reacting sites were searched.", "eV": {"r²SCAN+rVV10": -0.39, "CCSD(T) on a cluster": -0.34, "HSE06-D3(BJ)": -0.37, "rev-vdW-DF2": -0.37, "RPBE": 0.22, "ωB97M-V on a cluster": -0.36}, "agreement": "The slab's 3 methods with dispersion agree on the sign, and span 0.02 eV, or 5% of r²SCAN+rVV10's value. RPBE, without dispersion, has the opposite sign to r²SCAN+rVV10.", "zero_point_term_to_add_eV": {"r²SCAN+rVV10": 0.03}}, {"quantity": "reaction energy", "definition": "The energy of the products apart less that of the reactants apart. It's negative where the step releases energy. The surface after was relaxed from this path's end, and may not be in its lowest form.", "eV": {"r²SCAN+rVV10": -0.53, "CCSD(T) on a cluster": -0.46, "HSE06-D3(BJ)": -0.37, "rev-vdW-DF2": -0.29, "RPBE": -0.18, "ωB97M-V on a cluster": -0.46}, "agreement": "The slab's 3 methods with dispersion agree on the sign, and span 0.24 eV, or 45% of r²SCAN+rVV10's value. RPBE, without dispersion, has the same sign as r²SCAN+rVV10.", "zero_point_term_to_add_eV": {"r²SCAN+rVV10": -0.17}}, {"quantity": "reaction energy before anything leaves", "definition": "The energy of the path's end less that of the reactants apart.", "eV": {"r²SCAN+rVV10": -0.63, "CCSD(T) on a cluster": -0.57, "HSE06-D3(BJ)": -0.5, "rev-vdW-DF2": -0.42, "RPBE": -0.14, "ωB97M-V on a cluster": -0.57}, "agreement": "The slab's 3 methods with dispersion agree on the sign, and span 0.21 eV, or 33% of r²SCAN+rVV10's value. RPBE, without dispersion, has the same sign as r²SCAN+rVV10.", "zero_point_term_to_add_eV": {"r²SCAN+rVV10": -0.14}}, {"quantity": "desorption energy of what leaves", "definition": "The energy of the products apart less that of the path's end. It includes the surface's relaxation afterwards, and no barrier to it was searched for.", "eV": {"r²SCAN+rVV10": 0.11, "CCSD(T) on a cluster": 0.11, "HSE06-D3(BJ)": 0.12, "rev-vdW-DF2": 0.12, "RPBE": -0.04, "ωB97M-V on a cluster": 0.12}, "agreement": "The slab's 3 methods with dispersion agree on the sign, and span 0.01 eV, or 9% of r²SCAN+rVV10's value. RPBE, without dispersion, has the opposite sign to r²SCAN+rVV10.", "zero_point_term_to_add_eV": {"r²SCAN+rVV10": -0.03}}], "rate_constants": {"about": "log₁₀ of rates in s⁻¹ over one saddle at one site, by harmonic transition-state theory. Each takes its method's energies, and r²SCAN+rVV10's quantum vibrations of the atoms that the zero-point terms cover, with those under 50 cm⁻¹ raised to that. The spread is that of the methods with dispersion. It isn't the whole error, since tunnelling, other paths, anharmonic motion and the other atoms' entropy are left out. None is given where a barrier is too low for the theory, or from a molecule that the method binds by under 3kT. They haven't been checked against measurements, and aren't rates of growth or etching.", "tables": [{"of": "From the gas over the saddle. It's for a free site and an ideal gas at 1 Torr, and holds while adsorbed molecules mostly desorb again. None is given where they would mostly fill the site.", "rates": [{"celsius": 25, "log10_per_second": {"r²SCAN+rVV10": 4.6, "CCSD(T) on a cluster": -0.6, "HSE06-D3(BJ)": 1.9, "rev-vdW-DF2": null, "RPBE": -1.7, "ωB97M-V on a cluster": -0.8}}, {"celsius": 250, "log10_per_second": {"r²SCAN+rVV10": 4.1, "CCSD(T) on a cluster": 1.2, "HSE06-D3(BJ)": 2.6, "rev-vdW-DF2": 4.5, "RPBE": 0.6, "ωB97M-V on a cluster": 1.1}, "spread_in_decades": 3.4}, {"celsius": 600, "log10_per_second": {"r²SCAN+rVV10": 4.1, "CCSD(T) on a cluster": 2.4, "HSE06-D3(BJ)": 3.2, "rev-vdW-DF2": 4.4, "RPBE": 2.0, "ωB97M-V on a cluster": 2.3}, "spread_in_decades": 2.1}]}, {"of": "From the path's start over the saddle. The molecule can desorb instead, so this doesn't rank gases by how readily they react.", "rates": [{"celsius": 25, "log10_per_second": {"r²SCAN+rVV10": 8.5, "CCSD(T) on a cluster": 4.2, "HSE06-D3(BJ)": 6.2, "rev-vdW-DF2": 9.6, "RPBE": null, "ωB97M-V on a cluster": 3.8}, "spread_in_decades": 5.8}, {"celsius": 250, "log10_per_second": {"r²SCAN+rVV10": 10.4, "CCSD(T) on a cluster": 7.9, "HSE06-D3(BJ)": 9.1, "rev-vdW-DF2": 11.0, "RPBE": null, "ωB97M-V on a cluster": 7.7}, "spread_in_decades": 3.3}, {"celsius": 600, "log10_per_second": {"r²SCAN+rVV10": 11.5, "CCSD(T) on a cluster": 10.0, "HSE06-D3(BJ)": 10.7, "rev-vdW-DF2": 11.9, "RPBE": null, "ωB97M-V on a cluster": 9.9}, "spread_in_decades": 2.0}]}, {"of": "Backwards from the path's end over the saddle. The molecule can desorb instead, so this doesn't rank gases by how readily they react.", "rates": [{"celsius": 25, "log10_per_second": {"r²SCAN+rVV10": 0.7, "CCSD(T) on a cluster": -3.4, "HSE06-D3(BJ)": 0.4, "rev-vdW-DF2": 5.1, "RPBE": null, "ωB97M-V on a cluster": -3.6}, "spread_in_decades": 8.7}]}]}, "notes": ["A separate search over sites and conformers found no product of this equation alone that lies more than 0.05 eV below this path's."], "states": {"about": "All of these are r²SCAN+rVV10's, unless a key names another method. An atom's number is its place in the cell, and a bonded neighbour is any atom within about 1.3 times the sum of the covalent radii, which at a saddle can be a mere contact. Energies count from the surface before the step, with any arriving gas far away. An imaginary wavenumber is from DFT's curvature along a direction that the optimiser's model gave, so its size is roughly a lower limit. Stiff vibrations are the harmonic ones above 1300 cm⁻¹, of the atoms around the reacting bonds alone. An atom's moment is that within its Voronoi cell. A slab's gap and edges are those of the whole thin slab at its k-points, surface states and underside included, so they aren't the material's own. Those points omit Γ, so they can overstate even the slab's gap, and serve only to compare states. Where a molecule has no bound empty level, its LUMO is a state of its box. The dipole is the whole cell's, and is positive where its positive end is on top. Bader's charges are left out where their basins were doubtful, and on a slab with covalent bonds between like atoms, where their signs can mislead. Hirshfeld's are on another scale, and are usually several times smaller. ", "in_order": [{"state": "the surface before the step", "is": "a minimum", "bonded_neighbours_Å": {"Si49": "Si41 2.34, Si48 2.34, Si52 2.40"}, "hirshfeld_charges_e": {"Si49": 0.04}, "moments_muB": {"cell": 1.0, "Si49": 0.66}, "gap_eV": {"r²SCAN+rVV10": 1.09, "HSE06-D3(BJ)": 1.44}, "band_edges_from_the_vacuum_eV": {"r²SCAN+rVV10": {"highest_filled": -6.46, "lowest_empty": -5.38}, "HSE06-D3(BJ)": {"highest_filled": -6.73, "lowest_empty": -5.29}}, "dipole_e_Å": -0.9}, {"state": "the arriving gas", "is": "a molecule of CH₃Cl", "lengths_Å": {"Cl84–C80": 1.78}, "stiff_vibrations_per_cm": [1367, 1470, 1471, 3061, 3165, 3166], "bonded_neighbours_Å": {"C80": "H81 1.09, H82 1.09, H83 1.09, Cl84 1.78", "Cl84": "C80 1.78"}, "hirshfeld_charges_e": {"C80": -0.07, "Cl84": -0.09}, "homo_lumo_gap_eV": {"r²SCAN+rVV10": 7.01, "HSE06-D3(BJ)": 7.53}}, {"state": "the path's start", "is": "a minimum", "energy_eV": -0.39, "lengths_Å": {"Si49–Cl84": 3.37, "Cl84–C80": 1.79}, "stiff_vibrations_per_cm": [1357, 1455, 1463, 3071, 3180, 3188], "bonded_neighbours_Å": {"Si49": "Si41 2.34, Si48 2.34, Si52 2.39", "C80": "H82 1.09, H81 1.09, H83 1.09, Cl84 1.79", "Cl84": "C80 1.79"}, "hirshfeld_charges_e": {"Si49": 0.03, "C80": -0.06, "Cl84": -0.01}, "moments_muB": {"cell": 1.0, "Si49": 0.64}, "gap_eV": {"r²SCAN+rVV10": 1.05, "HSE06-D3(BJ)": 1.4}, "dipole_e_Å": -0.47}, {"state": "the saddle", "is": "a saddle", "energy_eV": -0.08, "lengths_Å": {"Si49–Cl84": 2.33, "Cl84–C80": 2.06}, "angles_deg": {"C80–Cl84–Si49": 160}, "imaginary_wavenumber_per_cm": 335, "stiff_vibrations_per_cm": [1418, 1425, 3085, 3240, 3253], "bonded_neighbours_Å": {"Si49": "Cl84 2.33, Si48 2.34, Si41 2.34, Si52 2.40", "C80": "H81 1.08, H83 1.08, H82 1.08, Cl84 2.06", "Cl84": "C80 2.06, Si49 2.33"}, "hirshfeld_charges_e": {"Si49": 0.05, "C80": -0.06, "Cl84": -0.03}, "moments_muB": {"cell": 1.0, "Si49": 0.33, "C80": 0.31}, "gap_eV": {"r²SCAN+rVV10": 0.74, "HSE06-D3(BJ)": 1.01}, "dipole_e_Å": -0.51}, {"state": "the path's end", "is": "a minimum", "energy_eV": -0.63, "lengths_Å": {"Si49–Cl84": 2.05, "Cl84–C80": 3.44}, "stiff_vibrations_per_cm": [1387, 1391, 3100, 3282, 3291], "bonded_neighbours_Å": {"Si49": "Cl84 2.05, Si41 2.35, Si48 2.35, Si52 2.42", "C80": "H82 1.08, H81 1.08, H83 1.08", "Cl84": "Si49 2.05"}, "hirshfeld_charges_e": {"Si49": 0.1, "C80": -0.13, "Cl84": -0.06}, "moments_muB": {"cell": 1.0, "C80": 0.72}, "gap_eV": {"r²SCAN+rVV10": 0.7, "HSE06-D3(BJ)": 1.27}, "dipole_e_Å": -0.94}, {"state": "the surface after the step", "is": "a minimum", "lengths_Å": {"Si49–Cl84": 2.06}, "bonded_neighbours_Å": {"Si49": "Cl84 2.06, Si41 2.35, Si48 2.35, Si52 2.42", "Cl84": "Si49 2.06"}, "hirshfeld_charges_e": {"Si49": 0.1, "Cl84": -0.07}, "gap_eV": {"r²SCAN+rVV10": 1.44, "HSE06-D3(BJ)": 1.89}, "band_edges_from_the_vacuum_eV": {"r²SCAN+rVV10": {"highest_filled": -6.68, "lowest_empty": -5.24}, "HSE06-D3(BJ)": {"highest_filled": -7.04, "lowest_empty": -5.15}}, "dipole_e_Å": -0.96}, {"state": "the leaving gas", "is": "a molecule of CH₃", "stiff_vibrations_per_cm": [1394, 1396, 3105, 3289, 3291], "bonded_neighbours_Å": {"C80": "H83 1.08, H82 1.08, H81 1.08"}, "hirshfeld_charges_e": {"C80": -0.12}, "moments_muB": {"molecule": 1.0, "C80": 0.74}, "homo_lumo_gap_eV": {"r²SCAN+rVV10": 3.83, "HSE06-D3(BJ)": 4.4}}]}, "structures": {"about": "Positions in Å of the reacting groups and the atoms that hold them, with the vacuum along +z. The minima and saddles are r²SCAN+rVV10's. The slab is periodic in its plane, so two bonded atoms may be printed a cell apart.", "the path's start": "Si41 4.13 6.74 13.72; Si48 1.41 4.01 13.75; Si49 3.26 4.90 14.88; Si52 4.95 3.22 14.90; C80 -0.41 5.75 18.18; H81 -0.88 6.73 18.17; H82 -1.14 4.95 18.27; H83 0.35 5.69 18.95; Cl84 0.43 5.54 16.60", "the saddle": "Si41 4.13 6.74 13.73; Si48 1.42 4.02 13.70; Si49 3.20 4.94 14.91; Si52 4.90 3.25 14.92; C80 0.75 5.71 18.39; H81 0.32 6.67 18.15; H82 0.11 4.85 18.21; H83 1.33 5.66 19.30; Cl84 2.20 5.49 16.95", "the path's end": "Si41 4.14 6.73 13.71; Si48 1.42 4.02 13.72; Si49 3.22 4.94 14.92; Si52 4.93 3.23 14.92; C80 -0.29 5.47 18.53; H81 -0.67 6.48 18.39; H82 -0.66 4.66 17.93; H83 0.46 5.28 19.29; Cl84 2.71 5.45 16.85"}, "run_times": ["search for the step's paths with the learned potential PET-MAD and D3(BJ) (84 atoms): 2,615 s on 16 vCPUs (AMD EPYC).", "starts for a second search with the learned potential PET-MAD and D3(BJ) (84 atoms): 257 s on 8 vCPUs (AMD EPYC).", "searches for saddles and their ends with a learned potential, and not DFT (84 atoms): 45 s on one shared H100.", "single points on a second search's paths with the learned potential PET-MAD and D3(BJ) (84 atoms): 86 s on 4 vCPUs (AMD EPYC).", "search for the lowest product with the learned potential PET-MAD and D3(BJ) (84 atoms): 165 s on 16 vCPUs (AMD EPYC).", "first guesses at the step's saddles with the learned potential PET-MAD and D3(BJ) (84 atoms): 287 s on 16 vCPUs (AMD EPYC).", "relaxations with a learned potential, and not DFT (80 atoms): 14 s on one shared H100.", "checks of the proposed structures with the learned potential PET-MAD and D3(BJ) (84 atoms): 36 s on 8 vCPUs (Intel Xeon).", "single points of a molecule or a capped cluster in HSE06-D3(BJ), ωB97M-V, r²SCAN+rVV10, in a triple-zeta basis, in PySCF, 7 runs (4 to 18 atoms): 18 to 240 s each on 8 vCPUs (AMD EPYC, Intel Xeon).", "CCSD(T) of a molecule or a capped cluster in a triple-zeta basis, with MP2 in a quadruple-zeta one, in PySCF, 4 runs (13 to 18 atoms): 139 to 1,087 s each on 16 vCPUs (AMD EPYC, Intel Xeon).", "CCSD(T) of a molecule or a capped cluster in a triple-zeta basis, with MP2 in a quadruple-zeta one, in PySCF, 3 runs (4 to 14 atoms): 11 to 83 s each on 8 vCPUs (AMD EPYC, Intel Xeon)."]}